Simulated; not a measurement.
{"formula": "RuPtSb6", "space_group": "C2/m", "property": "Mössbauer parameters", "of": {"nucleus": "121Sb"}, "method": {"name": "r²SCAN+rVV10", "program": "dft", "known_error": "In our tests its isomer shifts missed 16 measured ones by 0.5 mm/s on average, and its quadrupole couplings missed 83 measured ones of various elements, three of them Sb's, by 10% in the median."}, "notes": ["The parameters are for atoms at rest. Velocities are for the γ ray of 37.13 keV. The coupling is eQVzz, for the ground level's tabulated quadrupole moment Q of −543 mb (Stone, IAEA, INDC(NDS)-0833, 2021). A site's number counts its element's sites in the structure's order.", "The isomer shift is against InSb, from the density at the nucleus by a straight line that is fitted to the measured shifts of 16 sites. In our tests that line put InSb itself at +0.47 mm/s, and not at zero. How well it ranks similar crystals hasn't been tested.", "Spin–orbit coupling is left out, which can move the gradients at and beside Pt and Sb. In our tests it moved some heavy elements' by next to nothing, and Bi's in Bi₂Se₃ by over half."], "caution": "The crystal's structure or ground state is in some doubt; see the notes after the results.", "values": {"sites": {"Sb1": {"isomer_shift_mm_per_s": -0.58, "quadrupole_coupling_mm_per_s": -1.16, "Vzz_1e21_V_per_m2": 2.65, "asymmetry": 0.69, "Vzz_axis": "towards a neighbouring Sb"}, "Sb2": {"isomer_shift_mm_per_s": -0.31, "quadrupole_coupling_mm_per_s": 12.97, "Vzz_1e21_V_per_m2": -29.6, "asymmetry": 0.61, "Vzz_axis": "along b"}, "Sb3": {"isomer_shift_mm_per_s": -0.38, "quadrupole_coupling_mm_per_s": 8.29, "Vzz_1e21_V_per_m2": -18.9, "asymmetry": 0.35, "Vzz_axis": "towards a neighbouring Ru"}, "Sb4": {"isomer_shift_mm_per_s": -0.36, "quadrupole_coupling_mm_per_s": 8.15, "Vzz_1e21_V_per_m2": -18.6, "asymmetry": 0.39, "Vzz_axis": "towards a neighbouring Ru"}}, "mean_isomer_shift_mm_per_s": -0.39}, "structure": {"cell": {"a": 13.167, "b": 9.325, "c": 9.321, "beta": 134.88}, "sites": [["Ru", "4e", 0.25, 0.25, 0], ["Pt", "4f", 0.25, 0.25, 0.5], ["Sb", "4i", 0.1527, 0, 0.5012], ["Sb", "4i", 0.168, 0, 0.8233], ["Sb", "8j", 0.0047, 0.3464, 0.6644], ["Sb", "8j", 0.1533, 0.1597, 0.1491]], "relaxed_in": "r²SCAN+rVV10", "starting_structure": "a calculated one from the Alexandria database"}, "ground_state": {"method": "r²SCAN+rVV10", "program": "dft", "energy_above_hull_meV_per_atom": 0, "magnetic_order": "none"}, "notes_on_the_results": {"notes": ["By Löwdin's projections, Sb2's valence shell holds 1.65 s and 3.22 p electrons, of which the p orbital along the axis of Vzz holds 1.23 electrons, and the two across it 1.00 each on average; Sb3's valence shell holds 1.68 s and 3.26 p electrons, of which the p orbital along the axis of Vzz holds 1.18 electrons, and the two across it 1.04 each on average; Sb4's valence shell holds 1.68 s and 3.26 p electrons, of which the p orbital along the axis of Vzz holds 1.18 electrons, and the two across it 1.04 each on average. These counts move charge from anions to cations, so they compare only between sites with like neighbours, and to about 0.03 electron. In our tests such counts followed large changes of a gradient, but not always those of about 10%. In a few test crystals an s electron was worth about −19 mm/s of shift, and a p electron +1.", "The remaining notes are on the crystal's structure and ground state.", "The ground state's bands, in r²SCAN+rVV10, touch or overlap only slightly, and that functional can close a real gap."]}, "run_times": {"this_property": ["r²SCAN+rVV10 single point with electric field gradients, 2 runs (16 atoms): 26 s (6×6×6 k-mesh) and 72 s (500 k-points) on 16 vCPUs.", "r²SCAN+rVV10 single point (16 atoms, 6×6×6 k-mesh): 42 s on 16 vCPUs (AMD EPYC).", "Together these used 37 vCPU-minutes."]}}